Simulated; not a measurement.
{"formula": "Ca3Ga2", "space_group": "P4/mbm", "property": "relaxed structure and formation energy", "method": {"name": "r²SCAN", "program": "dft", "known_error": "On alloys and other crystals with few anions or none in our tests, it missed measured formation enthalpies by 0.05 eV per atom and volumes by 1.5% on average. Its competing phases and elements may have used any of our builds. Put on one zero, their energies agreed within 0.13 meV per atom in nine of ten, but about one magnetic run in fifty ended in another state."}, "notes": ["A learned potential took the relaxation's first steps, and DFT finished it. No distortion of lower symmetry was looked for, except any that an order of spins or orbitals brings, so the crystal may be unstable against one.", "The states at the Fermi level are averaged over about 0.1 eV.", "A label such as Ca1 counts that element's sites, in the structure's order.", "The formation energy is relative to fcc Ca and α-Ga."], "values": {"formation_energy_eV_per_atom": -0.416, "cohesive_energy_eV_per_atom": 2.8, "band_gap_eV": 0.0, "states_at_fermi_level_per_eV_per_atom": 0.68, "unenhanced_sommerfeld_coefficient_mJ_per_K2_per_mol_of_atoms": 1.6, "density_g_per_cm3": 3.07, "volume_Å3_per_atom": 28.06, "magnetic_order": "ferrimagnetic", "kind_of_order_is_decided_in_this_method": false, "net_moment_μB_per_formula_unit": 0.01, "dimensions_of_bonding": 3, "is_polar": false, "nearest_neighbours_Å": {"Ga–Ga": 2.7, "Ca–Ga": 3.19}, "neighbours": {"Ca1": "4 Ga at 3.32 Å and 10 Ca (8 at 3.68 and 2 at 4.10 Å)", "Ca2": "6 Ga (4 at 3.19 and 2 at 3.20 Å) and 4 Ca at 3.68 Å", "Ga": "1 Ga at 2.70 Å and 8 Ca (4 at 3.19, 2 at 3.20 and 2 at 3.32 Å)"}, "energy_above_hull_meV_per_atom": null}, "structure": {"cell": {"a": 8.27, "c": 4.103}, "sites": [["Ca", "2a", 0, 0, 0], ["Ca", "4h", 0.1742, 0.6742, 0.5], ["Ga", "4g", 0.3846, 0.8846, 0]], "relaxed_in": "r²SCAN", "before_relaxation": {"source": "a calculated one from the Open Quantum Materials Database", "space_group": "P4/mbm", "cell": {"a": 8.287, "c": 4.125}, "sites": [["Ca", "2a", 0, 0, 0], ["Ca", "4h", 0.1741, 0.6741, 0.5], ["Ga", "4g", 0.3832, 0.8832, 0]]}}, "notes_on_the_results": {"notes": ["Relaxing this order promised next to no gain, so its structure is the one that was relaxed without spin.", "The energy above the hull has no value, since the competing phases weren't searched for spins that no one atom holds, which could lower them too. Nor were the elements, so the formation energy may be too low. The crystal's state without spin lies at least 49 meV per atom above the hull, by our list of measured and predicted phases in the same method, and perhaps much more. Another structure of this formula, one built by analogy with a form of Eu₃Ga₂, in space group C2/c, lies 40 meV per atom below the crystal's state without spin.", "The magnetic order is undecided, since the lowest states are too close to rank with confidence. The spin density's absolute value adds up to 0.69 μB per formula unit, and the moments within atomic spheres, without their signs, to 0.11. Before it's relaxed, this state lies 1.2 meV per atom below the one without spin, and 1.2 on a finer k-mesh. DFT often gives a metal weak moments that the real one lacks, so this one's may not be real.", "The lowest antiferromagnetic state lies 0.2 meV per atom above this one, with the full k-points and before either is relaxed."]}, "run_times": {"relaxation_and_ground_state": ["The learned potential PET-MAD, first guess at the structure, which DFT may not use (10 atoms): 37 s on 4 vCPUs (AMD EPYC).", "r²SCAN single point, 9 runs: from 11 s (10 atoms, 108 k-points, light settings) to 2.0 min (10 atoms, 108 k-points, spin-polarised, light settings) on 4 vCPUs (Intel Xeon), summing to 6.0 min.", "r²SCAN single point (20 atoms, 80 k-points, spin-polarised, light settings): 21 s on 16 vCPUs (AMD EPYC).", "r²SCAN relaxation (10 atoms, 160 k-points, spin-polarised, 5 steps): 24 s on 16 vCPUs (Intel Xeon).", "r²SCAN single point, 20 runs: from 7 s (10 atoms, 64 k-points, light settings) to 9.7 min (20 atoms, 162 k-points, spin-polarised) on 4 vCPUs (Intel Xeon), summing to 47 min.", "r²SCAN single point with band energies (10 atoms, 324 k-points, bands at 103 k-points, spin-polarised): 2.2 min on 4 vCPUs (Intel Xeon).", "Together these used 3.9 vCPU-hours."]}}